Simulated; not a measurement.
{"formula": "ZnSb", "space_group": "P2_1/c", "property": "Mössbauer parameters", "of": {"nucleus": "121Sb"}, "method": {"name": "r²SCAN+rVV10", "program": "dft", "known_error": "In our tests its isomer shifts missed 16 measured ones by 0.5 mm/s on average, and its quadrupole couplings missed 83 measured ones of various elements, three of them Sb's, by 10% in the median."}, "notes": ["The parameters are for atoms at rest. Velocities are for the γ ray of 37.13 keV. The coupling is eQVzz, for the ground level's tabulated quadrupole moment Q of −543 mb (Stone, IAEA, INDC(NDS)-0833, 2021).", "The isomer shift is against InSb, from the density at the nucleus by a straight line that is fitted to the measured shifts of 16 sites. In our tests that line put InSb itself at +0.47 mm/s, and not at zero. How well it ranks similar crystals hasn't been tested.", "Spin–orbit coupling is left out, which can move the gradients at and beside Sb. In our tests it moved some heavy elements' by next to nothing, and Bi's in Bi₂Se₃ by over half."], "caution": "The crystal's structure or ground state is in some doubt; see the notes after the results.", "structure": {"cell": {"a": 4.534, "b": 6.418, "c": 8.224, "beta": 122.83}, "sites": [["Zn", "4e", 0.2023, 0.0937, 0.1668], ["Sb", "4e", 0.1195, 0.6529, 0.1496]], "relaxed_in": "r²SCAN+rVV10", "starting_structure": "a calculated one from the Open Quantum Materials Database"}, "values": {"sites": {"Sb": {"isomer_shift_mm_per_s": 0.07, "quadrupole_coupling_mm_per_s": -12.38, "Vzz_1e21_V_per_m2": 28.2, "asymmetry": 0.58, "Vzz_axis": "towards a neighbouring Sb"}}}, "ground_state": {"method": "r²SCAN+rVV10", "program": "dft", "energy_above_hull_meV_per_atom": 6, "magnetic_order": "none"}, "notes_on_the_results": {"notes": ["By Löwdin's projections, Sb's valence shell holds 1.80 s and 4.03 p electrons, of which the p orbital along the axis of Vzz holds 1.06 electrons, and the two across it 1.49 each on average. These counts move charge from anions to cations, so they compare only between sites with like neighbours, and to about 0.03 electron. In our tests such counts followed large changes of a gradient, but not always those of about 10%. In a few test crystals an s electron was worth about −19 mm/s of shift, and a p electron +1.", "The remaining notes are on the crystal's structure and ground state.", "The crystal lies 6 meV per atom above another structure of this formula, a measured one (COD 9008882) in space group Pbca.", "In r²SCAN+rVV10, a gap as narrow as this crystal's is often half the real one, or less."]}, "run_times": {"this_property": ["r²SCAN+rVV10 single point with electric field gradients (8 atoms, 200 k-points): 22 s on 4 vCPUs (AMD EPYC).", "r²SCAN+rVV10 single point (8 atoms, 200 k-points): 25 s on 4 vCPUs (AMD EPYC).", "Together these used 3.1 vCPU-minutes."]}}